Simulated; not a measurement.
{"formula": "CsRbAgCl3", "space_group": "P2_1/m", "property": "Bader charges", "method": {"name": "r²SCAN+rVV10, with Bader's analysis of the density", "program": "our DFT code", "known_error": "In our tests on over 100 crystals, our DFT code's and VASP's mean charges of an element differed by 0.01 e in the median, and by about 0.3 e at most, in perchlorates, where our DFT code's match a calculation with all the electrons."}, "notes": ["Sites are numbered by element in the order of the structure's list, and are given only where an element's atoms differ by 0.05 e or more.", "A Bader charge is not an oxidation state: in a salt it's usually smaller, and in an alloy it also counts how the atoms share the space.", "Our own script averages the atoms' charges, and gives any maximum of the density on a bond between two like atoms of a non-metal or metalloid to those atoms.", "The remaining notes are on the crystal's structure and ground state.", "r²SCAN+rVV10 puts Cu's and Ag's filled d levels too high, so such a compound's gap is typically 1 to 2 eV too narrow, and can close."], "structure": {"cell": {"a": 9.909, "b": 4.435, "c": 9.843, "beta": 100.44}, "sites": [["Cs", "2e", 0.1739, 0.25, 0.2104], ["Rb", "2e", 0.6469, 0.25, 0.1674], ["Ag", "2e", 0.0848, 0.25, 0.5901], ["Cl", "2e", 0.108, 0.25, 0.8491], ["Cl", "2e", 0.5842, 0.25, 0.8368], ["Cl", "2e", 0.8142, 0.25, 0.4957]], "relaxed_in": "r²SCAN+rVV10", "starting_structure": "a calculated one from the Alexandria database"}, "values": {"mean_charges_e": {"Cs": 0.86, "Rb": 0.85, "Ag": 0.52, "Cl": -0.75}, "charges_of_unlike_sites_e": {"Cl1": -0.75, "Cl2": -0.85, "Cl3": -0.64}, "mean_basin_volumes_Å3": {"Cs": 37.7, "Rb": 28.1, "Ag": 22.1, "Cl": 34.9}}, "ground_state": {"method": "r²SCAN+rVV10", "program": "our DFT code", "energy_above_hull_meV_per_atom": 55, "magnetic_order": "none"}, "notes_on_the_results": {"notes": ["The basins leave out 9% of the cell, where the density is under 0.001 electrons per bohr³."]}, "run_times": {"this_property": ["Our DFT code, r²SCAN+rVV10 single point with Bader charges (12 atoms, 90 k-points): 11 s on 16 vCPUs (Intel Xeon)."]}}